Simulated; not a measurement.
{"formula": "Cu3Ag", "space_group": "Pm-3m", "property": "relaxed structure and formation energy", "method": {"name": "r²SCAN", "program": "dft", "known_error": "On alloys and other crystals with few anions or none in our tests, it missed measured formation enthalpies by 0.05 eV per atom and volumes by 1.5% on average. Its competing phases and elements may have used one too. Put on one zero, their energies agreed within 0.13 meV per atom in nine of ten, but about one magnetic run in fifty ended in another state."}, "notes": ["A learned potential took the relaxation's first steps, and DFT finished it. No distortion of lower symmetry was looked for, except any that an order of spins or orbitals brings, so the crystal may be unstable against one.", "The hull is built from a list of measured and predicted phases of these elements, in the same method. Most of those were relaxed by a learned potential and then loosely by DFT, which in a few left the potential's cell as it was.", "In our tests the cohesive energies of 22 transition metals missed by 0.4 eV per atom on average, and a compound carries its elements' errors in proportion.", "The states at the Fermi level are averaged over about 0.1 eV.", "The formation energy is relative to fcc Cu and fcc Ag."], "values": {"formation_energy_eV_per_atom": 0.101, "energy_above_hull_meV_per_atom": 101, "cohesive_energy_eV_per_atom": 3.54, "band_gap_eV": 0.0, "states_at_fermi_level_per_eV_per_atom": 0.29, "unenhanced_sommerfeld_coefficient_mJ_per_K2_per_mol_of_atoms": 0.68, "density_g_per_cm3": 9.58, "volume_Å3_per_atom": 12.94, "magnetic_order": "none", "dimensions_of_bonding": 3, "is_polar": false, "nearest_neighbours_Å": {"Cu–Ag": 2.64, "Cu–Cu": 2.64}, "neighbours": {"Cu": "8 Cu at 2.64 Å and 4 Ag at 2.64 Å [cuboctahedron]", "Ag": "12 Cu at 2.64 Å [cuboctahedron]"}, "shortest_distances_of_other_pairs_Å": {"Ag–Ag": 3.73}, "lowest_mixture_of_other_formulas": [{"formula": "Cu", "share_of_atoms": 0.75}, {"formula": "Ag", "share_of_atoms": 0.25}], "energy_above_that_mixture_meV_per_atom": 101}, "structure": {"cell": {"a": 3.727}, "sites": [["Cu", "3c", 0, 0.5, 0.5], ["Ag", "1a", 0, 0, 0]], "relaxed_in": "r²SCAN", "before_relaxation": {"source": "an ordered model of a disordered alloy, made by putting other elements into a structure from the Materials Project or the Crystallography Open Database and relaxing it with the learned potential PET-OMat", "space_group": "Pm-3m", "cell": {"a": 3.762}, "sites": [["Cu", "3c", 0, 0.5, 0.5], ["Ag", "1a", 0, 0, 0]]}}, "notes_on_the_results": {"notes": ["Another structure of this formula, one from OQMD in space group P4/nmm, lies 43 meV per atom below the crystal. That structure has a formation energy of 0.058 eV per atom and 12.9 Å³ per atom, and is listed with 8 atoms in its primitive cell. On its own mesh of k-points, that structure's gap is zero in r²SCAN.", "The relaxed crystal is itself among the listed phases, one built by analogy with a form of Cu₃Au.", "No lower state came from starting with parallel spins."]}, "run_times": {"relaxation_and_ground_state": ["The learned potential PET-MAD, first guess at the structure, which DFT may not use (4 atoms): 9 s on 4 vCPUs (AMD EPYC).", "r²SCAN single point, 4 runs (4 atoms): from 3 s (686 k-points, spin-polarised, light settings) to 10 s (256 k-points, spin-polarised) on 4 vCPUs, summing to 24 s.", "r²SCAN relaxation, 2 runs (4 atoms): 11 s (686 k-points, 5 steps) and 16 s (4,394 k-points, 2 steps) on 4 vCPUs.", "r²SCAN single point with band energies (4 atoms, 864 k-points, bands at 146 k-points): 5 s on 4 vCPUs (AMD EPYC).", "Together these used 4.3 vCPU-minutes."]}}